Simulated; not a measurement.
{"formula": "Ag2SiSe3", "space_group": "Cc", "property": "relaxed structure and formation energy", "method": {"name": "r²SCAN+rVV10", "program": "dft", "known_error": "On compounds with a large volume per atom in our tests, it missed measured formation enthalpies by 0.06 eV per atom and volumes by 1.7% on average. Its competing phases and elements may have used any of our builds. Put on one zero, their energies agreed within 0.13 meV per atom in nine of ten, but about one magnetic run in fifty ended in another state."}, "notes": ["The hull is built from a list of measured and predicted phases of these elements, in the same method. Most of those were relaxed by a learned potential and then loosely by DFT, which in a few left the potential's cell as it was.", "In our tests the cohesive energies of 22 transition metals missed by 0.4 eV per atom on average, and a compound carries its elements' errors in proportion.", "A label such as Ag1 counts that element's sites, in the structure's order.", "The formation energy is relative to fcc Ag, diamond Si and trigonal Se.", "r²SCAN+rVV10 puts Cu's and Ag's filled d levels too high, so such a compound's gap is typically 0.6 to 1.1 eV too narrow, and can close."], "caution": "Some of these results are doubtful; see the notes after them.", "structure": {"cell": {"a": 6.525, "b": 12.855, "c": 6.593, "beta": 91.05}, "sites": [["Ag", "4a", 0.1171, 0.1327, 0.1661], ["Ag", "4a", 0, 0.2659, 0.5], ["Si", "4a", 0.5052, 0.0734, 0.5328], ["Se", "4a", 0.1658, 0.439, 0.3517], ["Se", "4a", 0.1146, 0.2755, 0.8966], ["Se", "4a", 0.1638, 0.0666, 0.5377]], "relaxed_in": "r²SCAN+rVV10", "before_relaxation": {"source": "a calculated one from the Open Quantum Materials Database", "space_group": "Cc", "cell": {"a": 7.03, "b": 12.86, "c": 6.922, "beta": 105.19}, "sites": [["Ag", "4a", 0, 0.0946, 0], ["Ag", "4a", 0.0038, 0.2628, 0.5065], ["Si", "4a", 0.4649, 0.0797, 0.4764], ["Se", "4a", 0.097, 0.4351, 0.3355], ["Se", "4a", 0.1118, 0.276, 0.8975], ["Se", "4a", 0.1332, 0.084, 0.3982]]}}, "values": {"formation_energy_eV_per_atom": -0.323, "energy_above_hull_meV_per_atom": 10, "cohesive_energy_eV_per_atom": 3.53, "band_gap_eV": 1.47, "gap_is_direct": false, "least_direct_gap_eV": 1.66, "density_g_per_cm3": 5.77, "volume_Å3_per_atom": 23.04, "magnetic_order": "none", "dimensions_of_bonding": 3, "is_polar": true, "nearest_neighbours_Å": {"Si–Se": 2.23, "Ag–Se": 2.55}, "neighbours": {"Ag1": "3 Se (1 at 2.55, 1 at 2.61 and 1 at 2.72 Å) and 2 Ag at 2.90 and 3.04 Å [AgSe₃, with angles of 88, 117 and 153°]", "Ag2": "4 Se at 2.65 to 2.79 Å and 2 Ag at 2.90 and 3.04 Å [AgSe₄, with angles of 82 to 130°]", "Si": "4 Se at 2.23 to 2.36 Å [SiSe₄ tetrahedron, angles 102 to 116°]", "Se1": "2 Si at 2.34 and 2.36 Å (108° apart) and 1 Ag at 2.67 Å", "Se2": "1 Si at 2.26 Å and 3 Ag (1 at 2.55, 1 at 2.65 and 1 at 2.71 Å)", "Se3": "1 Si at 2.23 Å and 3 Ag (1 at 2.61, 1 at 2.72 and 1 at 2.79 Å)"}, "shortest_distances_of_other_pairs_Å": {"Ag–Si": 3.55, "Si–Si": 3.8}, "lowest_mixture_of_other_formulas": [{"formula": "Ag8SiSe6", "space_group": "Pmn2_1", "share_of_atoms": 0.625, "formation_energy_eV_per_atom": -0.23, "structure_is_from": "Alexandria"}, {"formula": "SiSe2", "space_group": "P2_1/c", "share_of_atoms": 0.375, "formation_energy_eV_per_atom": -0.504, "structure_is_by_analogy": true}], "energy_above_that_mixture_meV_per_atom": 10}, "notes_on_the_results": {"notes": ["DFT reaches this structure both by itself and after a learned potential has taken the relaxation's first steps. No distortion of lower symmetry was looked for, except any that an order of spins or orbitals brings, so the crystal may be unstable against one.", "The crystal's relaxation moved far from the starting structure.", "Through its 3 Se, Ag1 shares corners with 6 Ag (Ag–Se–Ag 65 to 148°) and 3 Si. Through its 4 Se, Ag2 shares corners with 6 Ag (Ag–Se–Ag 65 to 148°) and 5 Si. Through its 4 Se, Si shares corners with 8 Ag and 2 Si (Si–Se–Si 108°).", "The SiSe₂ in the mixture lies 15 meV per atom below a measured form, which is in space group Ibam (COD 2107125).", "Another structure of this formula, one built by analogy with a form of Ag₂SiS₃, in space group P2_1/c, lies 12 meV per atom above the crystal.", "No moments survive from a start with parallel spins.", "The band gap is indirect, from a point near k = (0.43, 0, −0.02) to Γ. The least direct gap lies at Γ. Here k is in the reciprocal axes of the conventional cell."]}, "run_times": {"relaxation_and_ground_state": ["The learned potential PET-MAD, first guess at the structure, which DFT may not use (12 atoms): 17 s on 4 vCPUs (Intel Xeon).", "r²SCAN+rVV10 single point, 2 runs (12 atoms, spin-polarised): 24 s (32 k-points) and 28 s (36 k-points) on 4 vCPUs (AMD EPYC).", "r²SCAN+rVV10 single point (12 atoms, 144 k-points): 23 s on 16 vCPUs (Intel Xeon).", "r²SCAN+rVV10 relaxation, 3 runs (12 atoms): from 12 s (36 k-points, 2 steps) to 20 s (36 k-points, 10 steps) on 16 vCPUs (AMD EPYC), summing to 47 s.", "r²SCAN+rVV10 single point with band energies (12 atoms, 36 k-points, bands at 92 k-points): 18 s on 16 vCPUs (AMD EPYC).", "r²SCAN+rVV10 single point with band energies (12 atoms, 36 k-points, bands at 30 k-points): 35 s on 4 vCPUs (AMD EPYC).", "Together these used 30 vCPU-minutes."]}}